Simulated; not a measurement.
{"formula": "CuTaO3", "space_group": "C2/m", "property": "dielectric response", "method": {"name": "r²SCAN perturbation theory, at 0 K", "program": "dft", "known_error": "In our tests against measurements, in r²SCAN, electronic permittivities under 5, in transition metals' compounds, were typically 10% off (4 crystals), and static ones under 20 were 4% off (85, mostly measured at room temperature)."}, "notes": ["Our six compounds of Cu had electronic permittivities 15 to 38% too high.", "The indices and the reflectance, at normal incidence, hold well below the gap and above the vibrations, and the polarisability is by Clausius and Mossotti's relation. A single permittivity is a mean over directions, and the single index and the reflectance follow from the mean electronic permittivity. The principal indices are listed lowest first, and the birefringence is their spread.", "Tensors have x along a and y in the plane of a and b, and a Born tensor is that of the atom at its site's listed position, with a row for each direction of the field. An element's sites are numbered in the structure's order.", "The listed frequencies are harmonic, at Γ and transverse, with each degenerate set given once. Stability away from Γ wasn't calculated.", "The values leave out spin–orbit coupling.", "The remaining notes are on the crystal's structure and ground state.", "r²SCAN binds monovalent Cu in oxides too weakly against divalent Cu and the metal, by about 0.1 eV for each Cu atom in our test against measurement. So it makes Cu₂O unstable against CuO and Cu, though the real one is stable.", "r²SCAN puts Cu's and Ag's filled d levels too high, so such a compound's gap is typically 0.8 to 1.5 eV too narrow, and can close."], "caution": "Some of these results are doubtful; see the notes after them.", "structure": {"cell": {"a": 9.523, "b": 8.534, "c": 6.762, "beta": 90.21}, "sites": [["Cu", "4g", 0, 0.1542, 0], ["Cu", "4i", 0.2187, 0, 0.2034], ["Ta", "4h", 0, 0.2005, 0.5], ["Ta", "4i", 0.252, 0, 0.7294], ["O", "4i", 0.1287, 0, 0.4431], ["O", "4i", 0.3185, 0, 0.9793], ["O", "8j", 0.0958, 0.1631, 0.7588], ["O", "8j", 0.1312, 0.3386, 0.3915]], "relaxed_in": "r²SCAN", "starting_structure": "a calculated one from the Materials Project"}, "values": {"static_permittivity": 12.8, "electronic_permittivity": 4.9, "ionic_permittivity": 7.91, "refractive_index": 2.21, "principal_refractive_indices": [2.135, 2.151, 2.351], "birefringence": 0.215, "reflectance_below_the_gap": 0.143, "electronic_polarisability_Å3_per_formula_unit": 9.27, "static_permittivity_tensor": [[16.0, 0, -0.89], [0, 13.4, 0], [-0.89, 0, 9.03]], "electronic_permittivity_tensor": [[4.83, 0, -0.38], [0, 4.56, 0], [-0.38, 0, 5.32]], "born_charges_e": [{"site": "Cu1", "mean": 0.85, "tensor": [[0.73, 0, -0.28], [0, 0.7, 0], [-0.24, 0, 1.12]]}, {"site": "Cu2", "mean": 0.7, "tensor": [[0.6, 0, -0.23], [0, 0.46, 0], [-0.18, 0, 1.04]]}, {"site": "Ta1", "mean": 6.56, "tensor": [[6.51, 0, 0.08], [0, 6.73, 0], [-0.61, 0, 6.44]]}, {"site": "Ta2", "mean": 6.34, "tensor": [[6.93, 0, -1.43], [0, 6.45, 0], [-0.23, 0, 5.62]]}, {"site": "O1", "mean": -2.25, "tensor": [[-1.97, 0, -0.39], [0, -2.48, 0], [0.19, 0, -2.31]]}, {"site": "O2", "mean": -1.64, "tensor": [[-1.12, 0, 0.22], [0, -0.88, 0], [-0.56, 0, -2.92]]}, {"site": "O3", "mean": -2.27, "tensor": [[-2.39, 0.76, -0.53], [0.7, -1.73, 0.74], [-0.45, 0.21, -2.68]]}, {"site": "O4", "mean": -3.01, "tensor": [[-3.45, -2.49, 1.55], [-2.48, -3.77, 1.59], [1.26, 1.15, -1.82]]}], "infrared_active_frequencies_cm-1": [83, 92, 95, 103, 128, 164, 165, 212, 225, 225, 239, 259, 264, 286, 299, 355, 415, 437, 468, 499, 522, 591, 600, 662, 796, 856, 907], "permittivity_that_each_adds": [0.01, 0.09, 0.01, 0.22, 0.33, 0.0, 0.12, 1.29, 0.06, 0.21, 0.43, 0.03, 0.21, 0.18, 1.19, 0.56, 0.05, 0.48, 0.2, 0.71, 0.25, 0.39, 0.2, 0.0, 0.42, 0.19, 0.07], "other_optical_frequencies_cm-1": [44, 77, 91, 95, 105, 110, 116, 127, 133, 165, 168, 189, 236, 249, 269, 271, 322, 363, 369, 422, 428, 482, 486, 524, 609, 610, 678, 698, 854, 924], "highest_polar_longitudinal_frequency_cm-1": 955}, "ground_state": {"method": "r²SCAN", "program": "dft", "energy_above_hull_meV_per_atom": 42, "magnetic_order": "none"}, "notes_on_the_results": {"notes": ["The k-mesh may be coarse for the vibrations. It wasn't refined further, since a small error in their forces would change the static permittivity by under 4%.", "Of the 7.91 that the ions add to the mean permittivity, 1.29 comes from the vibration at 212 cm⁻¹ (kinetic energy 60% Ta and 36% O), 1.19 from that at 299 cm⁻¹ (88% O and 11% Ta) and 0.71 from that at 499 cm⁻¹ (96% O). The lowest vibration that adds 0.1 or more is at 103 cm⁻¹ (76% Cu and 21% Ta), and adds 0.22. The polar vibrations' mean frequency, weighted by what each adds and taken over inverse squares, is 253 cm⁻¹. That leaves out those under 95 cm⁻¹, which together add only 0.10.", "The lowest optical vibration's kinetic energy is 81% Ta and 10% O, and the highest one's 99% O.", "The structure's symmetry forbids piezoelectricity.", "The remaining notes are on the crystal's structure and ground state.", "Learned potentials relaxed some other structures of this formula and put them higher, and DFT didn't calculate them, so one may still be lower."]}, "run_times": {"this_property": ["r²SCAN DFPT Γ-point phonons, permittivity and Born charges with their ground state (20 atoms, 60 k-points, further k-points of its own for the field's response): 56 s on 16 vCPUs (AMD EPYC)."]}}